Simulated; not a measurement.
{"formula": "Ti3GeC2", "space_group": "P6_3/mmc", "property": "the elastic constants, and the bulk, shear and Young's moduli, in HSE06+D3", "method": {"name": "small strains in HSE06, starting from the crystal as relaxed in HSE06+D3", "program": "dft", "run_in": "HSE06+D3", "as_run": ["The DFT code strained the relaxed crystal in HSE06+D3. Its stresses are corrected for a coarse k-mesh by runs of r²SCAN+rVV10. r²SCAN has next to no gap there, so that correction is rough."], "in_general": "The crystal is relaxed in HSE06, with D3 dispersion if its ground state is in HSE06+D3 or has layers, chains or molecules, and strained slightly along each independent direction, in its magnetic order. Each cell's atoms are relaxed on a coarse k-mesh, and r²SCAN's change of stress on a fine one corrects for that, except in magnetic, correlated or nearly gapless insulators. The moduli are Hill's means at 0 K. The DFT code relaxes the crystal and each strained cell's atoms, and gives the stresses. Our own scripts combine them and fit the constants.", "caveats": ["Those differ slightly, which adds to the error of any difference between the runs, and can by itself fail a check."]}, "caution": "Some of these results are doubtful; see the notes after them.", "structure": {"cell": {"a": 3.029, "c": 17.52}, "sites": [["Ti", "2a", 0, 0, 0], ["Ti", "4f", "1/3", "2/3", 0.1334], ["Ge", "2b", 0, 0, 0.25], ["C", "4f", "1/3", "2/3", 0.5719]], "relaxed_in": "HSE06+D3", "starting_structure": "a calculated one from the Materials Project"}, "values": {"bulk_modulus_in_HSE06+D3_in_GPa": 216, "shear_modulus_in_HSE06+D3_in_GPa": 165, "Young's_modulus_in_HSE06+D3_in_GPa": 394}, "notes_on_the_results": {"notes": ["The DFT code strained the relaxed crystal in HSE06+D3. Its stresses are corrected for a coarse k-mesh by runs of r²SCAN+rVV10. r²SCAN has next to no gap there, so that correction is rough.", "Elastic constants in GPa (atoms relaxed under strains of about 2%, x along a and y in the plane of a and b): C₁₁ = 431, C₁₂ = 111, C₁₃ = 113, C₃₃ = 410, C₄₄ = 176.", "A polycrystal, by Hill's mean: bulk modulus 216 GPa, shear modulus 165 GPa, Young's modulus 394 GPa, Poisson's ratio 0.20.", "With 162 k-points on the coarse mesh in place of 128, the bulk and shear moduli are 216 and 166 GPa, and single strains' stiffnesses move by up to 2%.", "Held at the hybrid's lattice and not its own, and with its atoms relaxed, r²SCAN+rVV10 gives a bulk modulus of 236 GPa and a shear modulus of 161 GPa."], "on_the_method": {"caveats": ["With 162 k-points on the coarse mesh in place of 128, the bulk and shear moduli are 216 and 166 GPa, and single strains' stiffnesses move by up to 2%."]}}, "run_times": {"this_calculation": ["r²SCAN+rVV10 relaxation in a fixed cell for the elastic constants, 5 runs (12 atoms, 1,444 k-points): from 19 s (4 steps) to 70 s (5 steps) on 16 vCPUs, summing to 3.6 min.", "HSE06+D3 relaxation in a fixed cell for the elastic constants, 4 runs (12 atoms, 128 k-points): from 71 s (2 steps) to 4.8 min (5 steps) on 16 vCPUs, summing to 12 min.", "r²SCAN+rVV10 single point for the elastic constants, 8 runs (12 atoms): from 10 s (128 k-points) to 14 s (162 k-points) on 4 vCPUs (Intel Xeon), summing to 94 s.", "r²SCAN+rVV10 single point for the elastic constants, 4 runs (12 atoms, 1,444 k-points): 5 to 24 s each on 16 vCPUs, summing to 55 s.", "HSE06+D3 single point for the elastic constants, 4 runs (12 atoms, 162 k-points): 30 s to 5.3 min each on 16 vCPUs, summing to 9.0 min.", "Together these used 6.9 vCPU-hours."]}}